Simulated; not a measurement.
{"formula": "AgInZrS4", "space_group": "Imma", "property": "orbital make-up of the electronic states", "method": {"name": "r²SCAN, with Löwdin's projections of the states", "program": "our DFT code", "known_error": "In our tests on 61 crystals, our DFT code and VASP agreed within 0.05 eV on a centre and 1 point on a share nine times in ten, but another choice of orbitals often changes a share by 10 to 60% of itself, and typically moves a centre by 0.1 eV, or by 0.3 for an early metal's d and 0.7 for a metal's p."}, "notes": ["Our DFT code projects the states on free atoms' orbitals, made orthogonal by Löwdin's method, and our own script averages over energy, so counts and shares are approximate.", "A shell's centre is the mean energy of the middle 80% of its filled states, over all its element's atoms, and its marks are the means around their 10% and 90% points. Its count includes its share of the bonds, so a formally empty shell has one too.", "Energies are from the valence-band top, and states are counted down to −12 eV, or −17 for In 5s, In 5p, Zr 4d and S 3p. A shell may have gaps between its marks, so its centre is a mean and needn't be a level. Weight in a distant band can pull a mark far out, and the centre too.", "The shares of the highest filled and the lowest empty state are means over any states that are degenerate with them. Those within 0.3 eV can differ, since a flatter band nearby can outweigh that state.", "The rest of the states lies in shells that aren't named, such as most elements' outer s, or in no orbital, as between the atoms. Most metals' empty p shells aren't projected on, so their neighbours' counts and shares take in part of that weight.", "These states are calculated without spin–orbit coupling, which would split In 5p.", "The remaining notes are on the crystal's structure and ground state.", "r²SCAN puts Cu's and Ag's filled d levels too high, so such a compound's gap is typically 0.6 to 1.1 eV too narrow, and can close."], "values": {"filled_shells": {"Ag 4d": {"electrons_per_atom": 9.8, "centre_eV": -2.89, "lower_mark_eV": -4.2, "upper_mark_eV": -1.0}, "In 5s": {"electrons_per_atom": 0.9, "centre_eV": -6.27, "lower_mark_eV": -13.0, "upper_mark_eV": -3.1}, "In 5p": {"electrons_per_atom": 1.5, "centre_eV": null, "lower_mark_eV": null, "upper_mark_eV": -2.0}, "Zr 4d": {"electrons_per_atom": 2.5, "centre_eV": null, "lower_mark_eV": null, "upper_mark_eV": -1.1}, "S 3p": {"electrons_per_atom": 4.7, "centre_eV": -2.59, "lower_mark_eV": -4.7, "upper_mark_eV": -0.6}}, "shares_within_0.3_eV_of_the_valence_band_top_percent": {"S 3p": 74, "Ag 4d": 21, "Zr 4d": 2, "the rest": 3}, "shares_within_0.3_eV_of_the_conduction_band_bottom_percent": {"Zr 4d": 54, "In 5s": 20, "S 3p": 15, "Ag 4d": 1, "the rest": 10}, "shares_of_the_highest_filled_state_percent": {"S 3p": 76, "Ag 4d": 22, "the rest": 2}, "shares_of_the_lowest_empty_state_percent": {"Zr 4d": 52, "In 5s": 23, "S 3p": 14, "the rest": 11}}, "structure": {"cell": {"a": 7.541, "b": 7.606, "c": 11.089}, "sites": [["Ag", "4e", 0, 0.25, 0.621], ["In", "4a", 0, 0, 0], ["Zr", "4c", 0.25, 0.25, 0.25], ["S", "8h", 0, 0.0195, 0.2469], ["S", "8i", 0.2334, 0.25, 0.0151]], "relaxed_in": "r²SCAN", "starting_structure": "a calculated one from the Alexandria database"}, "ground_state": {"method": "r²SCAN", "program": "our DFT code", "energy_above_hull_meV_per_atom": 17, "magnetic_order": "none"}, "notes_on_the_results": {"notes": ["Part of In 5p lies far down, among the s bands, which pull its lower mark down to −12.8 eV, and can pull its centre too, which comes out at −6.53 eV, so neither is given as a value.", "Part of Zr 4d lies far down, among the s bands, which pull its lower mark down to −10.2 eV, and can pull its centre too, which comes out at −3.48 eV, so neither is given as a value."]}, "run_times": {"this_property": ["Our DFT code, r²SCAN single point with density of states (14 atoms, 6×6×6 k-mesh, 10×10×10 k-mesh for the density of states): 31 s on 16 vCPUs (AMD EPYC)."]}}